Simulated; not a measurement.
{"formula": "Zr5Pb3", "space_group": "P6_3/mcm", "property": "relaxed structure and ground state", "method": {"name": "r²SCAN", "program": "VASP 6.6.1", "in_general": "The crystal is relaxed with density functional theory in VASP, a plane-wave PAW code, using r²SCAN, a meta-GGA functional, with spin. DFT starts from a learned potential's guess (PET-MAD or PET-OMat) where that lies near the starting structure, and from the starting structure too where the guess goes far. A few collinear magnetic orders are tried wherever a moment survives, and the relaxation keeps the starting symmetry unless such an order lowers it. All this is at 0 K, for perfectly ordered crystals, without zero-point energy, spin–orbit coupling, a Hubbard U or long-range dispersion forces. VASP gives the energies, forces and stresses, and our own optimiser moves the atoms and the cell, with the stress corrected for the finite cutoff."}, "structure": {"cell": {"a": 8.626, "c": 5.865}, "sites": [["Zr", "4d", "1/3", "2/3", 0], ["Zr", "6g", 0.2477, 0, 0.25], ["Pb", "6g", 0.6099, 0, 0.25]], "relaxed_in": "r²SCAN", "starting_structure": "a measured one from the Crystallography Open Database", "before_relaxation": {"space_group": "P6_3/mcm", "cell": {"a": 8.529, "c": 5.852}, "sites": [["Zr", "4d", "1/3", "2/3", 0], ["Zr", "6g", 0.25, 0, 0.25], ["Pb", "6g", 0.61, 0, 0.25]]}}, "values": {"volume_Å3_per_atom": 23.62, "density_g_per_cm3": 9.47, "formation_energy_eV_per_atom": -0.377, "cohesive_energy_eV_per_atom": 4.98, "band_gap_eV": 0.0, "magnetic_order": "none"}, "measured": ["Measured at an unlisted temperature: a = 8.529 Å and c = 5.852 Å (Monatshefte für Chemie 84, 169, 1953; COD 1522609). The relaxed volume is 2.5% larger. In the measured cell, the relaxed fractional coordinates put every atom within 0.02 Å of its measured place."], "notes_on_the_results": {"notes": ["Relaxed Zr₅Pb₃: space group P6_3/mcm, 16 atoms in the primitive cell, 23.62 Å³ per atom, 9.47 g/cm³", "Neighbours: Zr1 has 8 Zr (2 at 2.93 and 6 at 3.62 Å) and 6 Pb at 3.04 Å. Zr2 has 5 Pb (2 at 2.95, 1 at 3.12 and 2 at 3.18 Å) and 10 Zr (4 at 3.62, 4 at 3.63 and 2 at 3.70 Å). Pb has 9 Zr at 2.95 to 3.18 Å and 2 Pb at 3.49 Å.", "Formation energy: −0.377 eV per atom, from ω-Zr (space group P6/mmm, lower in r²SCAN than its usual form) and fcc Pb (space group Fm-3m).", "Cohesive energy: 4.98 eV per atom, from free atoms. The elements' own are Zr 5.68, Pb 2.81. These all leave out spin–orbit coupling, which usually lowers a free atom's energy more than a bound one's, and so would probably lower the crystal's cohesive energy by up to about 0.60 eV per atom.", "Magnetism: no moments. No lower state came from starting with parallel spins. The first, coarse run had moments, which died in the relaxation.", "Band gap (r²SCAN): none, so it is a metal. The density of states at the Fermi level, averaged over about 0.1 eV, is 0.57 per eV per atom."]}, "run_times": {"this_calculation": ["VASP, r²SCAN single point, 3 runs (16 atoms, light settings): from 5.9 min (96 k-points) to 15 min (96 k-points, spin-polarised) on 4 vCPUs (AMD EPYC), summing to 30 min.", "VASP, r²SCAN single point (16 atoms, 175 k-points): 4.9 min on 16 vCPUs (AMD EPYC).", "The learned potential PET-OMat, finite-difference Hessian to precondition DFT's relaxation, 3 runs (16 atoms): 9 to 10 s each on 4 vCPUs (AMD EPYC), summing to 28 s.", "VASP, r²SCAN relaxation, 3 runs (16 atoms, 2 steps): from 8.6 min (175 k-points) to 19 min (80 k-points, spin-polarised) on 16 vCPUs (AMD EPYC), summing to 39 min.", "VASP, r²SCAN single point with band energies (16 atoms, 175 k-points, bands at 47 k-points): 14 min on 16 vCPUs (AMD EPYC).", "Together these used 17 vCPU-hours."]}}